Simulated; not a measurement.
{"formula": "YInSeS", "space_group": "P-6m2", "property": "dielectric response", "method": {"name": "r²SCAN perturbation theory for the field, and r²SCAN+rVV10 finite displacements for the vibrations, at 0 K", "program": "dft", "known_error": "In our tests against measurements, in r²SCAN, electronic permittivities of main-group and closed-shell compounds were typically 4% too high (65 crystals), and static ones from 20 to 40 were 16% off (20, mostly measured at room temperature)."}, "notes": ["In our tests on crystals that have gaps under 1.5 eV and no Pb or Bi, the electronic permittivity was up to 40% off.", "The indices and the reflectance, at normal incidence, hold well below the gap and above the vibrations, and the polarisability is by Clausius and Mossotti's relation. A single permittivity is a mean over directions, and the single index and the reflectance follow from the mean electronic permittivity. The principal indices are listed lowest first, and the birefringence is their spread.", "Tensors have x along a and y in the plane of a and b, and a Born tensor is that of the atom at its site's listed position, with a row for each direction of the field. An element's sites are numbered in the structure's order.", "The listed frequencies are harmonic, at Γ and transverse, with each degenerate set given once. Stability away from Γ wasn't calculated.", "The static permittivity is for a cell that keeps its shape, so it leaves out any part from a piezoelectric strain."], "caution": "The crystal's structure or ground state is in some doubt; see the notes after the results.", "values": {"static_permittivity": 33.2, "electronic_permittivity": 8.17, "ionic_permittivity": 25.1, "refractive_index": 2.86, "principal_refractive_indices": [2.8, 2.8, 2.972], "birefringence": 0.172, "reflectance_below_the_gap": 0.232, "electronic_polarisability_Å3_per_formula_unit": 17.9, "static_permittivity_tensor": [[24.9, 0, 0], [0, 24.9, 0], [0, 0, 50.0]], "electronic_permittivity_tensor": [[7.84, 0, 0], [0, 7.84, 0], [0, 0, 8.83]], "born_charges_e": [{"site": "Y", "mean": 3.7, "tensor": [[4.04, 0, 0], [0, 4.04, 0], [0, 0, 3.03]]}, {"site": "In1", "mean": 2.55, "tensor": [[1.9, 0, 0], [0, 1.9, 0], [0, 0, 3.86]]}, {"site": "In2", "mean": 2.41, "tensor": [[1.92, 0, 0], [0, 1.92, 0], [0, 0, 3.39]]}, {"site": "Se", "mean": -2.94, "tensor": [[-2.87, 0, 0], [0, -2.87, 0], [0, 0, -3.09]]}, {"site": "S", "mean": -3.24, "tensor": [[-3.08, 0, 0], [0, -3.08, 0], [0, 0, -3.56]]}], "infrared_active_frequencies_cm-1": [36, 48, 66, 96, 141, 199, 201, 242], "permittivity_that_each_adds": [0.88, 4.96, 12.6, 0.09, 2.05, 3.46, 0.12, 0.89], "other_optical_frequencies_cm-1": [39, 79, 142, 200, 203, 287], "highest_polar_longitudinal_frequency_cm-1": 289}, "structure": {"cell": {"a": 4.017, "c": 15.207}, "sites": [["Y", "2g", 0, 0, 0.2426], ["In", "1c", "1/3", "2/3", 0], ["In", "1f", "2/3", "1/3", 0.5], ["Se", "2h", "1/3", "2/3", 0.3517], ["S", "2i", "2/3", "1/3", 0.1453]], "relaxed_in": "r²SCAN+rVV10", "starting_structure": "a calculated one from the Open Quantum Materials Database"}, "ground_state": {"method": "r²SCAN+rVV10", "program": "dft", "energy_above_hull_meV_per_atom": 73, "magnetic_order": "none"}, "notes_on_the_results": {"notes": ["Of the 25.1 that the ions add to the mean permittivity, 12.6 comes from the vibration at 66 cm⁻¹ (kinetic energy 58% In, 29% Se and 11% S), 4.96 from that at 48 cm⁻¹ (66% In, 17% Y and 11% Se) and 3.46 from that at 199 cm⁻¹ (78% S and 22% Y). The lowest vibration that adds 0.1 or more is at 36 cm⁻¹ (97% In), and adds 0.88. The polar vibrations' mean frequency, weighted by what each adds and taken over inverse squares, is 65 cm⁻¹.", "The lowest optical vibration's kinetic energy is 97% In, and the highest one's 67% S and 32% Y.", "The remaining notes are on the crystal's structure and ground state.", "At its size, the gap in r²SCAN+rVV10 is typically 20 to 40% too narrow, by our tests, and can be under half the real one."]}, "run_times": {"this_property": ["r²SCAN+rVV10 finite-difference Γ-point phonons with their ground state (8 atoms, 98 k-points): 17 s on 16 vCPUs (AMD EPYC).", "r²SCAN DFPT permittivity and Born charges with their ground state (8 atoms, 98 k-points, further k-points of its own for the field's response): 17 s on 16 vCPUs (AMD EPYC).", "Together these used 9.1 vCPU-minutes."]}}